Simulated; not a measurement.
{"formula": "CaVSiO5", "space_group": "C2/c", "property": "electronic permittivity and Born charges", "method": {"name": "HSE06 perturbation theory, with the ions held, on the structure from r²SCAN+U (U = 1 eV on V), in its magnetic order", "program": "dft", "known_error": "In our tests of HSE06 on 15 magnetic insulators, beside four in which it gave no value or didn't finish, the electronic permittivity was typically 6% from the measured one, and no crystal's mean error was much over 10%, except in two compounds of Eu, whose values were 20 and 51% too high."}, "notes": ["The indices and the reflectance, at normal incidence, hold well below the gap and above the vibrations, and the polarisability is by Clausius and Mossotti's relation. A single permittivity is a mean over directions, and the single index and the reflectance follow from the mean electronic permittivity. The principal indices are listed lowest first, and the birefringence is their spread.", "Tensors have x along a and y in the plane of a and b, and a Born tensor is that of the atom at its site's listed position, with a row for each direction of the field. An element's sites are numbered in the structure's order.", "The remaining notes are on the crystal's structure and ground state.", "r²SCAN+U can choose the wrong magnetic order, or give one to a crystal that really has none.", "A U can give moments to a compound with one d electron that really has none, as it does the metal SrVO₃, and VO₂, whose ions really pair."], "caution": "Some of these results are doubtful; see the notes after them.", "values": {"electronic_permittivity": 4.14, "refractive_index": 2.03, "principal_refractive_indices": [1.913, 1.928, 2.243], "birefringence": 0.331, "reflectance_below_the_gap": 0.116, "electronic_polarisability_Å3_per_formula_unit": 11.0, "electronic_permittivity_tensor": [[3.85, 0, -0.47], [0, 3.72, 0], [-0.47, 0, 4.84]], "born_charges_e": [{"site": "Ca", "mean": 2.47, "tensor": [[2.53, 0, 0.13], [0, 2.66, 0], [0.19, 0, 2.22]]}, {"site": "V", "mean": 6.18, "tensor": [[5.29, -0.35, -2.11], [0.4, 4.35, 0.11], [-1.61, 1.78, 8.9]]}, {"site": "Si", "mean": 3.61, "tensor": [[3.35, 0, 0.82], [0, 4.07, 0], [-0.27, 0, 3.39]]}, {"site": "O1", "mean": -3.44, "tensor": [[-2.12, 0, 2.43], [0, -1.65, 0], [2.43, 0, -6.57]]}, {"site": "O2", "mean": -2.14, "tensor": [[-1.74, 0.18, 0.15], [0.18, -2.7, -0.63], [0.26, -0.67, -1.99]]}, {"site": "O3", "mean": -2.26, "tensor": [[-2.79, -0.69, -0.79], [-0.68, -2.01, -0.38], [-0.62, -0.47, -1.98]]}]}, "structure": {"cell": {"a": 6.534, "b": 8.67, "c": 6.91, "beta": 113.41}, "sites": [["Ca", "4e", 0, 0.3318, 0.25], ["V", "4a", 0, 0, 0], ["Si", "4e", 0, 0.6822, 0.25], ["O", "4e", 0, 0.0637, 0.25], ["O", "8f", 0.1037, 0.2111, 0.6155], ["O", "8f", 0.1854, 0.4346, 0.911]], "relaxed_in": "r²SCAN+U (U = 1 eV on V)", "starting_structure": "a calculated one from the Materials Project"}, "ground_state": {"method": "r²SCAN+U", "program": "dft", "energy_above_hull_meV_per_atom": 0, "magnetic_order": "antiferromagnetic", "kind_of_order_is_decided_in_this_method": false}, "notes_on_the_results": {"notes": ["Where the gap without exact exchange is narrow or closed, as it is here, HSE06's electronic permittivity can be far off.", "The structure's stability wasn't tested in HSE06. In r²SCAN+U a vibration at Γ is imaginary, at 207i cm⁻¹.", "The remaining notes are on the crystal's structure and ground state.", "The magnetic order is undecided, since the lowest states are too close to rank with confidence.", "The gap depends on the order: in r²SCAN+U and on the same k-points, another state, with a net moment of 1.0 μB per formula unit, has a gap that is 0.28 eV narrower."]}, "run_times": {"this_property": ["HSE06 single point (32 atoms, 24 k-points, spin-polarised): 7.2 min on 16 vCPUs (AMD EPYC).", "HSE06 DFPT permittivity and Born charges with their ground state (32 atoms, 24 k-points, further k-points of its own for the field's response, spin-polarised): 7.1 min on 32 vCPUs (AMD EPYC).", "Together these used 5.7 vCPU-hours."]}}